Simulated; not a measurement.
{"formula": "Bi4TaO8Cl", "space_group": "P4/mmm", "property": "relaxed structure and formation energy", "method": {"name": "r²SCAN", "program": "dft", "known_error": "On oxides and halides in our tests, it missed measured formation enthalpies by 0.07 eV per atom and volumes by 1% on average. Its competing phases and elements may have used any of our builds. Put on one zero, their energies agreed within 0.13 meV per atom in nine of ten, but about one magnetic run in fifty ended in another state."}, "notes": ["A learned potential took the relaxation's first steps, and DFT finished it. No distortion of lower symmetry was looked for, except any that an order of spins or orbitals brings, so the crystal may be unstable against one.", "The values with spin–orbit coupling rest on a further run, with no atom moved. All the others leave it out. In our tests on four compounds of Pb, formation energies lay 0.12 eV per atom below measured enthalpies on average without the coupling, and 0.03 below with it.", "The hull is built from a list of measured and predicted phases of these elements, in the same method. Most of those were relaxed by a learned potential and then loosely by DFT, which in a few left the potential's cell as it was.", "In our tests the cohesive energies of 22 transition metals missed by 0.4 eV per atom on average, and a compound carries its elements' errors in proportion.", "Without spin–orbit coupling, which lowers free atoms of Tl, Pb, Bi and Po, the cohesive energy is too high.", "A label such as Bi1 counts that element's sites, in the structure's order.", "A real form can lie above another if it is made at high pressure or temperature. DFT can also misrank two forms, as r²SCAN puts rutile above anatase, and hcp Co above bcc.", "The gap in r²SCAN is typically 20 to 30% too narrow, by our tests.", "With spin–orbit coupling a gap in r²SCAN is usually too narrow, so it needn't be nearer the real one than the gap without."], "values": {"formation_energy_eV_per_atom": -1.763, "energy_above_hull_meV_per_atom": 68, "cohesive_energy_eV_per_atom": 4.7, "band_gap_eV": 1.82, "gap_is_direct": false, "least_direct_gap_eV": 2.13, "density_g_per_cm3": 9.26, "volume_Å3_per_atom": 15.12, "magnetic_order": "none", "formation_energy_with_spin_orbit_eV_per_atom": -1.628, "band_gap_with_spin_orbit_eV": 1.56, "least_direct_gap_with_spin_orbit_eV": 1.9, "dimensions_of_bonding": 3, "is_polar": false, "nearest_neighbours_Å": {"Ta–O": 1.94, "Bi–O": 2.21, "Bi–Cl": 3.39}, "neighbours": {"Bi1": "4 O at 2.21 Å and 4 Cl at 3.39 Å [1 more O at 3.06 Å]", "Bi2": "8 O (4 at 2.40 and 4 at 2.80 Å) [4 more O at 3.21 Å]", "Ta": "6 O (4 at 1.94 and 2 at 2.00 Å) [TaO₆ octahedron]", "O1": "2 Ta at 1.94 Å (180° apart)", "O2": "1 Ta at 2.00 Å and 4 Bi at 2.80 Å", "O3": "4 Bi (2 at 2.21 and 2 at 2.40 Å)", "Cl": "8 Bi at 3.39 Å"}, "shortest_distances_of_other_pairs_Å": {"Bi–Bi": 3.7, "Bi–Ta": 3.75, "Ta–Ta": 3.88}, "lowest_mixture_of_other_formulas": [{"formula": "Bi24O31Cl10", "space_group": "P2/c", "share_of_atoms": 0.464, "formation_energy_eV_per_atom": -1.369, "structure_is_from": "the Materials Project"}, {"formula": "Bi4Ta2O11", "space_group": "P-1", "share_of_atoms": 0.364, "formation_energy_eV_per_atom": -2.099, "structure_is_from": "the Materials Project"}, {"formula": "BiTaO4", "space_group": "Pnna", "share_of_atoms": 0.171, "formation_energy_eV_per_atom": -2.427, "structure_is_from": "the Materials Project"}], "energy_above_that_mixture_meV_per_atom": 53}, "measured": ["Measured on TaBi4ClO8 (Pna21): volume 15.40 Å³/atom (diffraction)."], "structure": {"cell": {"a": 3.876, "c": 14.092}, "sites": [["Bi", "2g", 0, 0, 0.3587], ["Bi", "2h", 0.5, 0.5, 0.1819], ["Ta", "1a", 0, 0, 0], ["O", "2f", 0, 0.5, 0], ["O", "2g", 0, 0, 0.1417], ["O", "4i", 0, 0.5, 0.2827], ["Cl", "1d", 0.5, 0.5, 0.5]], "relaxed_in": "r²SCAN", "before_relaxation": {"source": "a calculated one from the Materials Project", "space_group": "P4/mmm", "cell": {"a": 3.907, "c": 14.317}, "sites": [["Bi", "2g", 0, 0, 0.36], ["Bi", "2h", 0.5, 0.5, 0.1832], ["Ta", "1a", 0, 0, 0], ["O", "2f", 0, 0.5, 0], ["O", "2g", 0, 0, 0.1414], ["O", "4i", 0, 0.5, 0.2837], ["Cl", "1d", 0.5, 0.5, 0.5]]}}, "notes_on_the_results": {"notes": ["Through its 4 O and 4 Cl, Bi1 shares faces with 5 Bi, edges with 8 Bi, and corners with 8 Bi. Through its 8 O, Bi2 shares faces with 4 Bi, edges with 4 Bi, and corners with 4 Bi and 4 Ta. Through its 6 O, Ta shares corners with 8 Bi and 4 Ta (Ta–O–Ta 180°).", "The strongest bonds, judged by their lengths, form layers, but the longer bonds between those, of which the shortest is Bi–O at 2.80 Å, add up to enough for the network to count as three-dimensional.", "The formation energy is relative to rhombohedral Bi, bcc Ta, O₂ molecules and Cl₂ molecules.", "The crystal lies 68 meV per atom above another structure of this formula, one from the Materials Project in space group Pbcn. That structure has a formation energy of −1.831 eV per atom and 15.7 Å³ per atom, and is listed with 56 atoms in its primitive cell. On its own mesh of k-points, that structure's gap is 2.0 eV in r²SCAN. The Materials Project or the COD lists a sample in that space group.", "The relaxed crystal is itself among the listed phases, one from the Materials Project, and the Materials Project or the COD lists a sample in its space group.", "No moments survive from a start with parallel spins.", "The band gap is indirect, from A to Γ. The least direct gap lies at Γ."]}, "run_times": {"relaxation_and_ground_state": ["r²SCAN single point, 2 runs (14 atoms): 7 s (32 k-points) and 12 s (50 k-points, spin-polarised) on 4 vCPUs (AMD EPYC).", "r²SCAN relaxation (14 atoms, 50 k-points, 7 steps): 17 s on 4 vCPUs (AMD EPYC).", "r²SCAN relaxation (14 atoms, 196 k-points, 2 steps): 8 s on 16 vCPUs (AMD EPYC).", "r²SCAN single point with band energies, 2 runs (14 atoms, 50 k-points): 9 s (bands at 6 k-points) and 13 s (bands at 41 k-points) on 4 vCPUs (AMD EPYC).", "r²SCAN+SOC single point with band energies, 2 runs (14 atoms, 32 k-points): 8 s (bands at 8 k-points) and 12 s (with a search for the band edges over many further k-points) on 16 vCPUs (AMD EPYC).", "Together these used 11 vCPU-minutes."]}}